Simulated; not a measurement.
{"formula": "BaEr2ZnO5", "space_group": "Pnma", "property": "the electronic and static permittivities, Born charges and optical vibrations at Γ", "method": {"name": "the dielectric response, starting from the crystal as relaxed in RPBE", "program": "our DFT code", "run_in": "RPBE", "as_run": ["Our DFT code calculated the response to a field and the vibrations at Γ by perturbation theory in RPBE, for the relaxed crystal."], "by_quantity": ["birefringence: RPBE, of the electrons alone, at long wavelengths; in size", "refractive index: RPBE, of the electrons alone, at long wavelengths"], "in_general": "Perturbation theory gives the electronic permittivity and, except in most magnets, the Born charges. Where it can't take the ground state's functional, another stands in. Harmonic vibrations give the ions' part. Against measurements, r²SCAN's electronic permittivity was typically 5% off (HSE06's 2%), at worst 31% high or 66% low, and the top frequency 3%. Across 120 crystals, r²SCAN's static permittivity was typically 4% off below 20, and 21% above. Our DFT code gives the electrons' response and force constants. A repeat uses VASP. Our own scripts take slopes where runs give only forces or Berry phases, impose symmetry and sum rules, find the modes, and apply Gonze and Lee's formulas.", "caveats": ["Our PAW files hold the 4f electrons of Er in the core, as those of a trivalent ion, so its 4f moments and levels are left out unless a method treats that shell by name."]}, "notes": ["Our DFT code calculated the response to a field and the vibrations at Γ by perturbation theory in RPBE, for the relaxed crystal."], "structure": {"cell": {"a": 12.443, "b": 5.762, "c": 7.169}, "sites": [["Ba", "4c", 0.1024, 0.25, 0.0775], ["Er", "4c", 0.2083, 0.25, 0.6174], ["Er", "4c", 0.4257, 0.25, 0.8997], ["Zn", "4c", 0.3507, 0.25, 0.3081], ["O", "4c", 0.3998, 0.25, 0.5759], ["O", "8d", 0.0668, 0.5003, 0.6601], ["O", "8d", 0.2245, -0.0004, 0.3583]], "relaxed_in": "RPBE", "starting_structure": "a measured one from the Crystallography Open Database"}, "values": {"electronic_permittivity": 4.47, "static_permittivity": 25.2, "refractive_index": 2.114, "birefringence": 0.021, "lowest_optical_vibration_at_Γ_in_cm⁻¹": 44, "highest_vibration_at_Γ_without_the_longitudinal_shift_in_cm⁻¹": 564, "highest_vibration_at_Γ_with_the_longitudinal_shift_in_cm⁻¹": 564}, "notes_on_the_results": {"notes": ["Electronic permittivity ε∞, with the ions held: 4.50 along a, 4.49 along b and 4.42 along c, with a mean of 4.47. Well below the gap and above the vibrations, the mean gives a refractive index of 2.114, and the birefringence is 0.021.", "Born charges in e, as means over directions, with their range over an element's sites: Ba +2.81, Er +3.66 to +3.83, Zn +2.09, O −2.51 to −2.44.", "Static permittivity, with the ions free and the cell held: 23.3 along a, 28.4 along b and 24.0 along c, with a mean of 25.2. Of the 20.8 that the ions add to the mean, 2.37 comes from the vibration at 243 cm⁻¹ (kinetic energy 74% O, 14% Er and 12% Zn), 2.24 from that at 185 cm⁻¹ (70% O and 29% Zn) and 2.02 from that at 83 cm⁻¹ (47% Ba, 36% O and 16% Er). The lowest vibration that adds 0.1 or more is at 60 cm⁻¹ (66% Ba and 29% Er), and adds 0.36. The polar vibrations' mean frequency, weighted by what each adds and taken over inverse squares, is 132 cm⁻¹.", "Optical vibrations at Γ, without the longitudinal shift, run from 44 to 564 cm⁻¹, and number 105. The lowest one's kinetic energy is 53% Er, 22% O and 17% Ba, and the highest one's 99% O. With the field that a long polar wave brings, the polar vibrations reach 563 cm⁻¹ at most, so the highest frequency is still the 564 of one that isn't polar."]}, "run_times": {"this_calculation": ["Our DFT code, RPBE DFPT Γ-point phonons, permittivity and Born charges with their ground state (36 atoms, 16 k-points, 72-point k-mesh for the field's response in a reduced basis): 15 min on 16 vCPUs (AMD EPYC)."]}}